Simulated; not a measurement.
{"formula": "TlBr2F", "space_group": "C2/m", "property": "refractive index and optical absorption", "method": {"name": "r²SCAN+rVV10 by independent particles, moved to HSE06's gap, without excitons, local fields, phonons or spin–orbit coupling", "program": "dft", "known_error": "In our tests on 54 crystals with direct gaps over 1.2 eV, it missed the refractive index measured below the gap by 3% on average, while Abbe numbers were about a quarter too high, and absorption near the edge was often only half the measured."}, "notes": ["Local fields would lower the index and the absorption most for light polarised perpendicular to its layers. In our tests on four layered semiconductors, that index less the one within the layers was 0.2 to 0.6 too high, so a large birefringence may be half the real one, and a small one many times too small or of the wrong sign. If p, d or f levels of Tl form a band edge, spin–orbit coupling mixes them, which can brighten a weak or forbidden transition, though not one that parity forbids, and can shrink the spread between polarisations.", "The onsets share the error of HSE06's gap. In our tests on 150 semiconductors to which it gave 1 to 4 eV, HSE06 missed the measured gap by 0.3 eV on average, and was up to about 1 eV too narrow in ionic ones.", "The remaining notes are on the crystal's structure and ground state.", "The gap of a halide in r²SCAN+rVV10 is typically 25 to 35% too narrow, by our tests."], "values": {"refractive_index_at_long_wavelengths": 2.0, "electronic_permittivity": 4.01, "refractive_index_at_589_nm": 2.13, "refractive_index_at_589_nm_by_polarisation": {"along b": 2.01, "at 52° from a": 2.13, "at 34° from c": 2.25}, "birefringence_at_long_wavelengths": 0.205, "birefringence_at_589_nm": 0.239, "abbe_number": null, "onset_of_direct_absorption_at_1_per_μm_eV": 2.77, "onset_above_band_gap_eV": 0.22, "onset_of_direct_absorption_at_10_per_μm_eV": 3.3, "direct_absorption_at_589_nm_per_μm": 0, "efficiency_of_an_ideal_solar_cell_0.5_μm_thick_by_direct_absorption_percent": 6.7}, "structure": {"cell": {"a": 6.929, "b": 10.803, "c": 6.582, "beta": 107.95}, "sites": [["Tl", "4g", 0, 0.1647, 0], ["Br", "8j", 0.2393, 0.1689, 0.741], ["F", "4i", 0.1589, 0, 0.1794]], "relaxed_in": "r²SCAN+rVV10", "starting_structure": "a calculated one, made by putting other elements into a structure from the Materials Project or the Crystallography Open Database and relaxing it with the learned potential PET-OMat"}, "ground_state": {"method": "r²SCAN+rVV10", "program": "dft", "energy_above_hull_meV_per_atom": 43, "magnetic_order": "none"}, "notes_on_the_results": {"notes": ["Every transition is moved up by 0.68 eV, which makes the least direct gap 2.73 eV, as in HSE06. The band gap in HSE06 is 2.55 eV, and without phonons nothing is absorbed between the two.", "The transition across r²SCAN+rVV10's least direct gap, at Γ, is weak: its Kane energy 2|p|²/m is 0.88 eV, as a mean over polarisations. The first transition at that point whose mean Kane energy is 1 eV or more lies 0.43 eV higher.", "Some polarisation reaches 1 per μm at 2.73 eV, and at 3.21 eV all of them do, a spread of 0.48 eV. The first polarisation lies at 44° from c and the last at 22° from a, 86° apart.", "Up to 10 eV, the mean ε₂, smoothed by 0.1 eV, has peaks of 4.2 at 4.1 eV, 3.4 at 5.8 eV, 2.1 at 6.9 eV and 5.1 at 8.5 eV.", "The mean index rises by 0.1334 from 656 to 486 nm, for an Abbe number of 8.5, which doesn't count, since the crystal absorbs at or near those wavelengths.", "Sunlight (AM1.5G) offers 5.6 mA/cm² above the band gap of 2.55 eV, of which a film 500 nm thick on a mirror, with no reflection at its front, absorbs 3.2 by direct transitions. With only the radiative loss of a perfect absorber with that gap, a film's efficiency would be 6.7%.", "The remaining notes are on the crystal's structure and ground state.", "Another structure of this formula, one from Alexandria in space group Immm, lies 33 meV per atom below the crystal."]}, "run_times": {"this_property": ["HSE06 single point with band energies (8 atoms, 45 k-points, bands at 8 k-points): 14 s on 16 vCPUs (Intel Xeon).", "r²SCAN+rVV10 single point with independent-particle optics (8 atoms, 84 k-points, 76 bands, k·p interpolation between the k-points): 24 s on 4 vCPUs (AMD EPYC).", "r²SCAN+rVV10 single point with independent-particle optics (8 atoms, 84 k-points, 1 k-point for the optics, 16 empty bands): 12 s on 4 vCPUs (AMD EPYC).", "Together these used 6.1 vCPU-minutes."]}}